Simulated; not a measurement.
{"formula": "Y2Mo4O15", "space_group": "P2_1/c", "property": "point defect", "of": {"defect": "O vacancy", "site": ["O", "4e", 0.2814, 0.6529, 0.0821]}, "method": {"name": "DD-RSH-CAM supercell at one k-point, with the atoms held where r²SCAN left them after a search in PBEsol, and corrected for its size", "program": "VASP 6.6.1, with our DFT code for the band gap and the permittivities, and pydefect 0.10.1 for the correction", "known_error": "Seven anion vacancies' levels were 0.2 eV from measured ones on average."}, "notes": ["VASP then ran DD-RSH-CAM on four of the defect's structures and on the perfect cell, with the atoms held. Those are the states that were stable in r²SCAN or might become so, and the hybrid hasn't tested any other charge. The valence-band top is the perfect cell's highest level, moved by r²SCAN's step from its k-point to the true top, and the gap of 6.6 eV is DD-RSH-CAM's by our DFT code. DD-RSH-CAM's share of exact exchange falls from 100% at short range to 29% at long range, which is the inverse of the crystal's electronic permittivity, and is half way between at 0.4 Å. Where a band edge is made of d levels whose shell isn't full, DD-RSH-CAM's gap can be far too wide: by 1 to 3 eV in the monoxides from MnO to NiO (Liu et al., 2020, J. Phys.: Condens. Matter 32, 015502). In our tests it is 0.7 eV too wide in TiO₂, whose shell is empty, and in LiCoO₂, whose cobalt has no moment, it is 6.5 eV where HSE06 gives 4.2.", "The remaining notes are on the crystal's structure and ground state.", "In a wide-gap oxide of Ti, V, Nb, Ta, Mo or W, the gap in r²SCAN is typically 0 to 15% below the measured edge of absorption, by our tests."], "caution": "Some of these results are doubtful; see the notes after them.", "values": {"host_band_gap_eV": 6.62, "stable_charges": [2, 1, 0], "further_charges_may_be_stable": true, "transition_levels": [{"charges": "+2/+1", "above_valence_band_eV": 4.29, "below_conduction_band_eV": 2.33}, {"charges": "+1/0", "above_valence_band_eV": null, "below_conduction_band_eV": null}]}, "structure": {"cell": {"a": 6.818, "b": 9.605, "c": 10.587, "beta": 105.27}, "sites": [["Y", "4e", 0.2892, 0.0231, 0.7246], ["Mo", "4e", 0.1196, 0.0962, 0.1551], ["Mo", "4e", 0.4195, 0.7435, 0.9893], ["O", "2a", 0, 0, 0], ["O", "4e", 0.0523, 0.0292, 0.2914], ["O", "4e", 0.1108, 0.2227, 0.6461], ["O", "4e", 0.2557, 0.6352, 0.3843], ["O", "4e", 0.2814, 0.6529, 0.0821], ["O", "4e", 0.3767, 0.0567, 0.1812], ["O", "4e", 0.3802, 0.168, 0.9006], ["O", "4e", 0.4791, 0.1266, 0.6039]], "relaxed_in": "r²SCAN", "starting_structure": "a measured one from the Crystallography Open Database"}, "ground_state": {"method": "r²SCAN", "program": "our DFT code", "energy_above_hull_meV_per_atom": 0, "magnetic_order": "none"}, "notes_on_the_results": {"notes": ["Charges from +2 to 0 were calculated, in a supercell of 84 atoms whose images lie 11.0 Å apart. There, at one mean-value k-point, away from Γ, VASP relaxed eight defect structures with PBEsol, and then, with r²SCAN, the best at each charge that the defect held. A relaxation stops, often at its first step in the second functional, once it is predicted to gain under 4 meV more in the first or 8 meV in the second, and that gain is counted. One that runs out of steps may have up to 50 meV left. The size correction (after Kumagai and Oba) uses a static permittivity of 8.0 to 9.1 by axis. Of three sites it is on the one that is lowest at a charge of +2, by 0.67 and 0.98 eV in PBEsol. Its other charges were started only there, and on another site its levels may differ. Of the eight sites that O has, only three were calculated.", "A carrier that is widely spread in r²SCAN isn't shown to be localised in the hybrid. In so small a cell its exchange with itself and the size correction then make its level too deep, so that isn't settled.", "As the Fermi level rises through the gap, the defect's charge goes from +2 to +1, then 0. (+2/+1) lies 4.29 eV above the valence-band top and 2.33 eV below the conduction-band bottom. (+1/0) isn't settled, and came out 6.30 eV above the valence-band top and 0.32 eV below the conduction-band bottom. No negative state was found to be stable in the gap.", "Counting from the valence-band top, the study from r²SCAN's energies, in HSE06's gap of 4.8 eV, has (+2/+1) at 2.85 eV; (+1/0) not settled. That puts (+2/+1) 1.95 eV below HSE06's conduction-band bottom. That study's energy at a charge of +1 isn't plain r²SCAN's, whose self-interaction tends to spread a carrier. The trapped electron's energy is taken from its orbital, as calculated in the same structure without that carrier.", "At a charge of +2, one O atom nearby moves 3.1 Å, into the empty site (so that the vacancy is then on that atom's site), and then has 1 Mo at 1.73 Å and 1 Y at 2.32 Å. At a charge of +1, with one unpaired electron and 73% of the atoms' spin on one Mo, one O atom nearby moves 3.1 Å, into the empty site (so that the vacancy is then on that atom's site), and then has 1 Mo at 1.74 Å and 1 Y at 2.31 Å. At a charge of 0, its nearest Mo (at first 1.76 Å away) moves about 0.05 Å outwards.", "At a charge of +1, DD-RSH-CAM leaves a force of 2.1 eV/Å, net of any in the perfect cell, on an atom, so that state might gain up to some tenths of an eV by relaxing. With self-interaction taken out, the study in r²SCAN traps an electron 1.95 eV from the conduction-band bottom, at a charge of +1. Methods can differ by half an eV or more on such a carrier, even on one structure.", "No run was made at a negative charge, since the search stops where PBEsol shows no level of the defect's own for more electrons, so such a state isn't ruled out.", "At a charge of +2 and +1 the vacancy has moved from the site that is named to a neighbouring one, which may be of another kind. Only the nearest neighbours are listed, so longer bonds may be left out."]}, "run_times": {"this_property": ["Our DFT code, r²SCAN DFPT permittivity and Born charges with their ground state (42 atoms, 20 k-points, further k-points of its own for the field's response): 27 s on 16 vCPUs (AMD EPYC).", "Our DFT code, RPA@r²SCAN dielectric matrix at one q-point with its ground state (42 atoms, 2 k-points, 2,790 empty bands, 100 eV screening cutoff): 2.3 min on 16 vCPUs (AMD EPYC).", "Our DFT code, DD-RSH-CAM single point (42 atoms, 12 k-points): 2.8 min on 32 vCPUs (AMD EPYC).", "Our DFT code, DD-RSH-CAM's screened stand-in single point with band energies (42 atoms, 12 k-points, bands at 2 k-points): 5.1 min on 32 vCPUs (Intel Xeon).", "Our DFT code, r²SCAN single point (42 atoms, 20 k-points): 65 s on 4 vCPUs (Intel Xeon Platinum 8259CL).", "Our DFT code, HSE06 single point with band energies (42 atoms, 12 k-points, bands at 2 k-points): 2.4 min on 32 vCPUs (AMD EPYC).", "Our DFT code, r²SCAN single point with band energies (42 atoms, 36 k-points, bands at 4 k-points): 15 s on 16 vCPUs (AMD EPYC).", "Our DFT code, r²SCAN DFPT Γ-point phonons, permittivity and Born charges with their ground state (42 atoms, 20 k-points, further k-points of its own for the field's response): 2.8 min on 16 vCPUs (AMD EPYC).", "pydefect, finite-size charge corrections, 17 runs: 2 to 4 s each on 4 vCPUs, summing to 45 s.", "Its runs, timed or not, include those on the perfect crystal, and the semilocal search for the defect's structures."]}}